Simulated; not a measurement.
{"material": "amorphous Si₃N₄ on GaN", "family": "amorphous insulators on GaN and silicon carbide", "design": {"channel": "GaN", "host": "Si", "guest": null, "share": 0.4, "nitrogen": 1}, "what": "one periodic stack of amorphous Si₃N₄ and GaN(0001), with two interfaces", "formula": "Ga120H18N206Si60", "method": "Quenched from the melt with the learned potential PET-MAD, and partly relaxed in r²SCAN with the channel's inner planes held. The barriers use this stack's line-up, HSE06 edges for the channel, and dielectric-dependent PBE0 edges for the vibrating glass. The channel is two mirrored halves, whose backs are capped with hydrogen and face each other across a gap.", "check_against_measurements": {"summary": "Barriers for holes were compared with 18 photoemission values from three groups, mostly of simple oxides on GaN. A change of insulator within one group's values was 0.63 eV off, against 1.03 eV for predicting no change, but among the metal oxides alone it was hardly better than predicting no change. Barriers for electrons failed the same check (1.6 eV off, no better than no change), and oxynitrides, the interface's own dipole and the other properties are unchecked.", "properties": {"barrier for holes": {"bar": "missed, with an error in a change of 0.63 eV, where 0.5 was allowed and predicting no change gives 1.03", "least_change_taken_as_resolved": "0.65 eV"}}, "failed": {"barrier for electrons": "an error in a change of 1.63 eV, against a bar of 0.50 and 1.60 for predicting no change"}}, "known_limit": "Against 12 measured cases on GaN and SiC, ten of this method's conduction edges were within about 0.8 eV, as often high as low. MgO's was about 3 eV too low, and that of an oxide of Al and Ti 1.5 eV too high. So a change in the barrier for electrons between insulators was no better than predicting none.", "caveats": ["By our own rule, a cell is partly crystallised if its cations' strongest Bragg peak is over half a perfect crystal's. Glassy ones have 0.15 to 0.4 of it, and some lie between.", "The hybrid's gaps of these glasses can miss those of real films by about 2 eV either way. Silica's is 9.9 eV against a measured 8.9 (Afanas'ev and Stesmans, 2000), and MgO's barriers on GaN are 2.3 eV for holes and 0.1 for electrons, against a measured 1.2 and 2.8 (Supardan and colleagues, 2019)."], "against_photoemission": "In this design's mean, the barrier for holes is 0.41 eV above one group's measured value.", "quench_ps": 13.8, "partly_crystallised": false, "strongest_bragg_peak_of_the_cations": 0.209, "barriers_ev": {"electrons": 1.527, "holes": -0.026}, "r2scan_gap_at_one_k_point_ev": 1.05, "largest_force_left_ev_angstrom": 0.099, "structure_from_learned_potential": {"lattice_angstrom": [[9.567, 5.524, 0.0], [-9.567, 5.524, 0.0], [0.0, 0.0, 46.895]], "sites_fractional": [["Ga", 0.988, 0.5019, 0.5995], ["Ga", 0.1593, 0.8347, 0.5983], ["Ga", 0.9972, 0.9983, 0.5967], ["Ga", 0.1532, 0.3291, 0.5982], ["Ga", 0.3166, 0.6679, 0.6019], ["Ga", 0.3312, 0.1669, 0.5971], ["Ga", 0.4891, 0.5024, 0.5982], ["Ga", 0.66, 0.8265, 0.5985], ["Ga", 0.4946, 0.9975, 0.595], ["Ga", 0.656, 0.3348, 0.5957], ["Ga", 0.8203, 0.6653, 0.6011], ["Ga", 0.823, 0.1593, 0.5982], ["N", 0.156, 0.6667, 0.5846], ["N", 0.3296, 0.0009, 0.5832], ["N", 0.1657, 0.1691, 0.5838], ["N", 0.3197, 0.502, 0.5866], ["N", 0.4902, 0.8269, 0.5853], ["N", 0.4904, 0.3357, 0.5835], ["N", 0.6575, 0.663, 0.584], ["N", 0.8272, 0.994, 0.5836], ["N", 0.6608, 0.1673, 0.5843], ["N", 0.8232, 0.5008, 0.5846], ["N", 0.9898, 0.8275, 0.5851], ["N", 0.9873, 0.3323, 0.5851], ["Ga", 0.1657, 0.6665, 0.5433], ["Ga", 0.3325, 0.0001, 0.5421], ["Ga", 0.167, 0.1674, 0.5425], ["Ga", 0.3314, 0.5009, 0.5438], ["Ga", 0.4985, 0.8311, 0.5432], ["Ga", 0.4986, 0.3339, 0.5422], ["Ga", 0.6666, 0.6664, 0.5429], ["Ga", 0.8325, 0.9989, 0.5426], ["Ga", 0.667, 0.1671, 0.5424], ["Ga", 0.8331, 0.5012, 0.5431], ["Ga", 0.9982, 0.8316, 0.5433], ["Ga", 0.9981, 0.3336, 0.5433], ["N", 0.0, 0.5, 0.5293], ["N", 0.1667, 0.8333, 0.5293], ["N", 0.0, 0.0, 0.5293], ["N", 0.1667, 0.3333, 0.5293], ["N", 0.3333, 0.6667, 0.5293], ["N", 0.3333, 0.1667, 0.5293], ["N", 0.5, 0.5, 0.5293], ["N", 0.6667, 0.8333, 0.5293], ["N", 0.5, 0.0, 0.5293], ["N", 0.6667, 0.3333, 0.5293], ["N", 0.8333, 0.6667, 0.5293], ["N", 0.8333, 0.1667, 0.5293], ["Ga", 0.0, 0.5, 0.4875], ["Ga", 0.1667, 0.8333, 0.4875], ["Ga", 0.0, 0.0, 0.4875], ["Ga", 0.1667, 0.3333, 0.4875], ["Ga", 0.3333, 0.6667, 0.4875], ["Ga", 0.3333, 0.1667, 0.4875], ["Ga", 0.5, 0.5, 0.4875], ["Ga", 0.6667, 0.8333, 0.4875], ["Ga", 0.5, 0.0, 0.4875], ["Ga", 0.6667, 0.3333, 0.4875], ["Ga", 0.8333, 0.6667, 0.4875], ["Ga", 0.8333, 0.1667, 0.4875], ["N", 0.1667, 0.6667, 0.4739], ["N", 0.3333, 1.0, 0.4739], ["N", 0.1667, 0.1667, 0.4739], ["N", 0.3333, 0.5, 0.4739], ["N", 0.5, 0.8333, 0.4739], ["N", 0.5, 0.3333, 0.4739], ["N", 0.6667, 0.6667, 0.4739], ["N", 0.8333, 1.0, 0.4739], ["N", 0.6667, 0.1667, 0.4739], ["N", 0.8333, 0.5, 0.4739], ["N", 0.0, 0.8333, 0.4739], ["N", 1.0, 0.3333, 0.4739], ["Ga", 0.1667, 0.6667, 0.4322], ["Ga", 0.3333, 1.0, 0.4322], ["Ga", 0.1667, 0.1667, 0.4322], ["Ga", 0.3333, 0.5, 0.4322], ["Ga", 0.5, 0.8333, 0.4322], ["Ga", 0.5, 0.3333, 0.4322], ["Ga", 0.6667, 0.6667, 0.4322], ["Ga", 0.8333, 1.0, 0.4322], ["Ga", 0.6667, 0.1667, 0.4322], ["Ga", 0.8333, 0.5, 0.4322], ["Ga", 0.0, 0.8333, 0.4322], ["Ga", 1.0, 0.3333, 0.4322], ["N", 0.0, 0.5, 0.4185], ["N", 0.1667, 0.8333, 0.4185], ["N", 0.0, 0.0, 0.4185], ["N", 0.1667, 0.3333, 0.4185], ["N", 0.3333, 0.6667, 0.4185], ["N", 0.3333, 0.1667, 0.4185], ["N", 0.5, 0.5, 0.4185], ["N", 0.6667, 0.8333, 0.4185], ["N", 0.5, 0.0, 0.4185], ["N", 0.6667, 0.3333, 0.4185], ["N", 0.8333, 0.6667, 0.4185], ["N", 0.8333, 0.1667, 0.4185], ["Ga", 0.0, 0.5, 0.3768], ["Ga", 0.1667, 0.8333, 0.3768], ["Ga", 0.0, 0.0, 0.3768], ["Ga", 0.1667, 0.3333, 0.3768], ["Ga", 0.3333, 0.6667, 0.3768], ["Ga", 0.3333, 0.1667, 0.3768], ["Ga", 0.5, 0.5, 0.3768], ["Ga", 0.6667, 0.8333, 0.3768], ["Ga", 0.5, 0.0, 0.3768], ["Ga", 0.6667, 0.3333, 0.3768], ["Ga", 0.8333, 0.6667, 0.3768], ["Ga", 0.8333, 0.1667, 0.3768], ["N", 0.1667, 0.6667, 0.3631], ["N", 0.3333, 1.0, 0.3631], ["N", 0.1667, 0.1667, 0.3631], ["N", 0.3333, 0.5, 0.3631], ["N", 0.5, 0.8333, 0.3631], ["N", 0.5, 0.3333, 0.3631], ["N", 0.6667, 0.6667, 0.3631], ["N", 0.8333, 1.0, 0.3631], ["N", 0.6667, 0.1667, 0.3631], ["N", 0.8333, 0.5, 0.3631], ["N", 0.0, 0.8333, 0.3631], ["N", 1.0, 0.3333, 0.3631], ["H", 0.3333, 1.0, 0.3414], ["H", 0.1667, 0.1667, 0.3414], ["H", 0.3333, 0.5, 0.3414], ["H", 0.5, 0.8333, 0.3414], ["H", 0.6667, 0.6667, 0.3414], ["H", 0.6667, 0.1667, 0.3414], ["H", 0.8333, 0.5, 0.3414], ["H", 0.0, 0.8333, 0.3414], ["H", 1.0, 0.3333, 0.3414], ["Ga", 0.0107, 0.5046, 0.0008], ["Ga", 0.171, 0.8367, 0.0007], ["Ga", 0.0072, 0.0109, 0.0007], ["Ga", 0.178, 0.3342, 0.9977], ["Ga", 0.3361, 0.6649, 0.9998], ["Ga", 0.3491, 0.1703, 0.9984], ["Ga", 0.5187, 0.5083, 0.9988], ["Ga", 0.6673, 0.835, 0.0017], ["Ga", 0.5028, 0.9938, 0.0015], ["Ga", 0.6793, 0.3342, 0.0014], ["Ga", 0.8436, 0.6763, 0.0003], ["Ga", 0.8432, 0.17, 0.9968], ["N", 0.1749, 0.6721, 0.0133], ["N", 0.3382, 0.0018, 0.0142], ["N", 0.1815, 0.1719, 0.0131], ["N", 0.3443, 0.5019, 0.0115], ["N", 0.499, 0.8272, 0.0156], ["N", 0.5108, 0.3384, 0.0127], ["N", 0.6754, 0.6715, 0.0149], ["N", 0.8368, 0.0036, 0.0132], ["N", 0.673, 0.161, 0.0138], ["N", 0.8431, 0.5074, 0.0137], ["N", 0.0096, 0.8427, 0.0144], ["N", 0.0106, 0.3352, 0.0134], ["Ga", 0.1679, 0.6676, 0.0555], ["Ga", 0.3337, 0.0006, 0.0555], ["Ga", 0.1692, 0.1678, 0.0549], ["Ga", 0.3346, 0.4998, 0.0545], ["Ga", 0.4997, 0.8324, 0.0563], ["Ga", 0.501, 0.3339, 0.0549], ["Ga", 0.6676, 0.667, 0.0558], ["Ga", 0.8338, 0.0013, 0.0551], ["Ga", 0.668, 0.1653, 0.0552], ["Ga", 0.8346, 0.5015, 0.0553], ["Ga", 0.001, 0.8346, 0.0556], ["Ga", 0.001, 0.3325, 0.0548], ["N", 0.0, 0.5, 0.069], ["N", 0.1667, 0.8333, 0.069], ["N", 0.0, 0.0, 0.069], ["N", 0.1667, 0.3333, 0.069], ["N", 0.3333, 0.6667, 0.069], ["N", 0.3333, 0.1667, 0.069], ["N", 0.5, 0.5, 0.069], ["N", 0.6667, 0.8333, 0.069], ["N", 0.5, 0.0, 0.069], ["N", 0.6667, 0.3333, 0.069], ["N", 0.8333, 0.6667, 0.069], ["N", 0.8333, 0.1667, 0.069], ["Ga", 0.0, 0.5, 0.1108], ["Ga", 0.1667, 0.8333, 0.1108], ["Ga", 0.0, 0.0, 0.1108], ["Ga", 0.1667, 0.3333, 0.1108], ["Ga", 0.3333, 0.6667, 0.1108], ["Ga", 0.3333, 0.1667, 0.1108], ["Ga", 0.5, 0.5, 0.1108], ["Ga", 0.6667, 0.8333, 0.1108], ["Ga", 0.5, 0.0, 0.1108], ["Ga", 0.6667, 0.3333, 0.1108], ["Ga", 0.8333, 0.6667, 0.1108], ["Ga", 0.8333, 0.1667, 0.1108], ["N", 0.1667, 0.6667, 0.1244], ["N", 0.3333, 1.0, 0.1244], ["N", 0.1667, 0.1667, 0.1244], ["N", 0.3333, 0.5, 0.1244], ["N", 0.5, 0.8333, 0.1244], ["N", 0.5, 0.3333, 0.1244], ["N", 0.6667, 0.6667, 0.1244], ["N", 0.8333, 1.0, 0.1244], ["N", 0.6667, 0.1667, 0.1244], ["N", 0.8333, 0.5, 0.1244], ["N", 0.0, 0.8333, 0.1244], ["N", 1.0, 0.3333, 0.1244], ["Ga", 0.1667, 0.6667, 0.1661], ["Ga", 0.3333, 1.0, 0.1661], ["Ga", 0.1667, 0.1667, 0.1661], ["Ga", 0.3333, 0.5, 0.1661], ["Ga", 0.5, 0.8333, 0.1661], ["Ga", 0.5, 0.3333, 0.1661], ["Ga", 0.6667, 0.6667, 0.1661], ["Ga", 0.8333, 1.0, 0.1661], ["Ga", 0.6667, 0.1667, 0.1661], ["Ga", 0.8333, 0.5, 0.1661], ["Ga", 0.0, 0.8333, 0.1661], ["Ga", 1.0, 0.3333, 0.1661], ["N", 0.0, 0.5, 0.1798], ["N", 0.1667, 0.8333, 0.1798], ["N", 0.0, 0.0, 0.1798], ["N", 0.1667, 0.3333, 0.1798], ["N", 0.3333, 0.6667, 0.1798], ["N", 0.3333, 0.1667, 0.1798], ["N", 0.5, 0.5, 0.1798], ["N", 0.6667, 0.8333, 0.1798], ["N", 0.5, 0.0, 0.1798], ["N", 0.6667, 0.3333, 0.1798], ["N", 0.8333, 0.6667, 0.1798], ["N", 0.8333, 0.1667, 0.1798], ["Ga", 0.0, 0.5, 0.2215], ["Ga", 0.1667, 0.8333, 0.2215], ["Ga", 0.0, 0.0, 0.2215], ["Ga", 0.1667, 0.3333, 0.2215], ["Ga", 0.3333, 0.6667, 0.2215], ["Ga", 0.3333, 0.1667, 0.2215], ["Ga", 0.5, 0.5, 0.2215], ["Ga", 0.6667, 0.8333, 0.2215], ["Ga", 0.5, 0.0, 0.2215], ["Ga", 0.6667, 0.3333, 0.2215], ["Ga", 0.8333, 0.6667, 0.2215], ["Ga", 0.8333, 0.1667, 0.2215], ["N", 0.1667, 0.6667, 0.2352], ["N", 0.3333, 1.0, 0.2352], ["N", 0.1667, 0.1667, 0.2352], ["N", 0.3333, 0.5, 0.2352], ["N", 0.5, 0.8333, 0.2352], ["N", 0.5, 0.3333, 0.2352], ["N", 0.6667, 0.6667, 0.2352], ["N", 0.8333, 1.0, 0.2352], ["N", 0.6667, 0.1667, 0.2352], ["N", 0.8333, 0.5, 0.2352], ["N", 0.0, 0.8333, 0.2352], ["N", 1.0, 0.3333, 0.2352], ["H", 0.3333, 1.0, 0.2569], ["H", 0.1667, 0.1667, 0.2569], ["H", 0.3333, 0.5, 0.2569], ["H", 0.5, 0.8333, 0.2569], ["H", 0.6667, 0.6667, 0.2569], ["H", 0.6667, 0.1667, 0.2569], ["H", 0.8333, 0.5, 0.2569], ["H", 0.0, 0.8333, 0.2569], ["H", 1.0, 0.3333, 0.2569], ["Si", 0.4473, 0.5809, 0.7542], ["N", 0.3228, 0.9381, 0.9127], ["N", 0.5246, 0.8581, 0.9121], ["N", 0.8384, 0.6429, 0.7259], ["N", 0.2423, 0.3871, 0.8662], ["Si", 0.4169, 0.5114, 0.874], ["Si", 0.0051, 0.4205, 0.7581], ["N", 0.0303, 0.725, 0.8209], ["N", 0.5719, 0.8296, 0.8261], ["N", 0.5737, 0.1735, 0.6859], ["N", 0.2145, 0.9343, 0.7369], ["Si", 0.1812, 0.3924, 0.6651], ["N", 0.7431, 0.6967, 0.8207], ["Si", 0.694, 0.3072, 0.8984], ["N", 0.1593, 0.8647, 0.9573], ["N", 0.375, 0.6016, 0.7236], ["Si", 0.3377, 0.979, 0.9496], ["N", 0.2716, 0.6954, 0.6423], ["N", 0.2756, 0.3815, 0.6908], ["Si", 0.6539, 0.0211, 0.7532], ["N", 0.5802, 0.3547, 0.9145], ["N", 0.5153, 0.0288, 0.7369], ["N", 0.6397, 0.6626, 0.7558], ["Si", 0.5943, 0.6895, 0.8378], ["Si", 0.1301, 0.5702, 0.9342], ["N", 0.6295, 0.3542, 0.739], ["Si", 0.0074, 0.009, 0.7037], ["N", 0.9491, 0.1074, 0.6853], ["N", 0.5803, 0.5446, 0.9581], ["N", 0.7076, 0.3117, 0.9628], ["N", 0.344, 0.8817, 0.7851], ["N", 0.6216, 0.8058, 0.962], ["Si", 0.7318, 0.2995, 0.8356], ["Si", 0.4872, 0.9824, 0.8993], ["N", 0.482, 0.4986, 0.6394], ["Si", 0.7868, 0.0034, 0.7025], ["Si", 0.9788, 0.1897, 0.7471], ["Si", 0.5302, 0.4572, 0.9282], ["Si", 0.0231, 0.1786, 0.9437], ["N", 0.804, 0.0932, 0.7333], ["Si", 0.9352, 0.2724, 0.8138], ["Si", 0.1869, 0.8727, 0.7021], ["Si", 0.6507, 0.9568, 0.6504], ["N", 0.7462, 0.7782, 0.9125], ["N", 0.1923, 0.3214, 0.9563], ["N", 0.0767, 0.6972, 0.6905], ["N", 0.0336, 0.0262, 0.6364], ["N", 0.9645, 0.5307, 0.6392], ["Si", 0.7896, 0.5003, 0.7484], ["Si", 0.8911, 0.7983, 0.8926], ["N", 0.3599, 0.1474, 0.77], ["Si", 0.6279, 0.3363, 0.7015], ["N", 0.0132, 0.5032, 0.9608], ["Si", 0.5286, 0.1613, 0.6509], ["Si", 0.8681, 0.3524, 0.9489], ["Si", 0.1694, 0.0172, 0.6512], ["N", 0.4993, 0.3619, 0.688], ["N", 0.6329, 0.334, 0.6378], ["N", 0.8043, 0.0978, 0.6374], ["Si", 0.904, 0.751, 0.8401], ["Si", 0.2202, 0.5627, 0.8016], ["N", 0.4929, 0.4991, 0.8425], ["N", 0.603, 0.6303, 0.6932], ["N", 0.1282, 0.49, 0.6825], ["N", 0.0659, 0.0947, 0.7365], ["Si", 0.5645, 0.2306, 0.9422], ["N", 0.7436, 0.9748, 0.8725], ["Si", 0.6491, 0.9886, 0.8443], ["Si", 0.3286, 0.8651, 0.6509], ["N", 0.822, 0.5673, 0.7816], ["Si", 0.0092, 0.8866, 0.9498], ["Si", 0.4446, 0.4709, 0.7052], ["Si", 0.1495, 0.8202, 0.9164], ["Si", 0.156, 0.0348, 0.756], ["Si", 0.9661, 0.1276, 0.6491], ["N", 0.0962, 0.9951, 0.789], ["N", 0.4421, 0.9216, 0.9636], ["N", 0.9322, 0.8977, 0.8616], ["Si", 0.4815, 0.8077, 0.9472], ["N", 0.9248, 0.2504, 0.7765], ["N", 0.0141, 0.0348, 0.9594], ["N", 0.7754, 0.3833, 0.8675], ["N", 0.0854, 0.5611, 0.781], ["N", 0.597, 0.1441, 0.9134], ["N", 0.3457, 0.9071, 0.6871], ["Si", 0.6405, 0.8275, 0.8938], ["N", 0.545, 0.2515, 0.8336], ["N", 0.9994, 0.1802, 0.8419], ["N", 0.0845, 0.6505, 0.907], ["N", 0.4078, 0.476, 0.9115], ["N", 0.0131, 0.1595, 0.9018], ["N", 0.2834, 0.992, 0.8292], ["N", 0.6369, 0.8018, 0.6399], ["Si", 0.7278, 0.7072, 0.721], ["Si", 0.5131, 0.0118, 0.7006], ["Si", 0.2464, 0.0927, 0.8048], ["N", 0.7913, 0.4526, 0.6861], ["N", 0.3631, 0.173, 0.6419], ["N", 0.3829, 0.6198, 0.7847], ["Si", 0.2209, 0.8171, 0.8144], ["N", 0.8581, 0.7454, 0.9622], ["N", 0.8917, 0.2095, 0.9553], ["Si", 0.9554, 0.5675, 0.8012], ["N", 0.151, 0.4522, 0.9136], ["Si", 0.3671, 0.9898, 0.7574], ["N", 0.5422, 0.6868, 0.8728], ["N", 0.5086, 0.0012, 0.862], ["Si", 0.7996, 0.4952, 0.6511], ["N", 0.4167, 0.4148, 0.7414], ["N", 0.9148, 0.468, 0.7357], ["N", 0.2016, 0.8941, 0.6372], ["N", 0.2922, 0.2464, 0.822], ["N", 0.5952, 0.8951, 0.7748], ["N", 0.1328, 0.3946, 0.8134], ["Si", 0.1152, 0.3241, 0.8907], ["N", 0.2828, 0.7085, 0.8229], ["N", 0.5058, 0.9956, 0.6383], ["N", 0.5459, 0.4309, 0.7908], ["Si", 0.9122, 0.5335, 0.8894], ["Si", 0.7052, 0.7229, 0.9487], ["Si", 0.4517, 0.7986, 0.7964], ["N", 0.8792, 0.4032, 0.8163], ["Si", 0.4844, 0.3296, 0.7596], ["N", 0.832, 0.8771, 0.7092], ["Si", 0.6298, 0.651, 0.6555], ["N", 0.1003, 0.2944, 0.6378], ["N", 0.7702, 0.6301, 0.6417], ["N", 0.3134, 0.6349, 0.9505], ["N", 0.0318, 0.8745, 0.9139], ["N", 0.1292, 0.9808, 0.687], ["Si", 0.2834, 0.4683, 0.9362], ["Si", 0.9253, 0.5761, 0.7072], ["Si", 0.4769, 0.3533, 0.6522], ["Si", 0.1096, 0.6081, 0.6617], ["Si", 0.1759, 0.2987, 0.8342], ["Si", 0.472, 0.3614, 0.8227], ["N", 0.4051, 0.1507, 0.9585], ["N", 0.8532, 0.4046, 0.915], ["N", 0.878, 0.657, 0.8744], ["N", 0.743, 0.1509, 0.8282], ["Si", 0.2169, 0.4742, 0.7131], ["N", 0.0925, 0.3636, 0.7367], ["Si", 0.4437, 0.0818, 0.8425], ["Si", 0.9241, 0.0508, 0.8678], ["Si", 0.6916, 0.6064, 0.7874], ["N", 0.6307, 0.961, 0.6871]]}, "structure_after_r2scan": {"lattice_angstrom": [[9.567, 5.524, 0.0], [-9.567, 5.524, 0.0], [0.0, 0.0, 46.895]], "sites_fractional": [["Ga", 0.9895, 0.5007, 0.5993], ["Ga", 0.1596, 0.8332, 0.5984], ["Ga", 0.9976, 0.9968, 0.5969], ["Ga", 0.1544, 0.3272, 0.5986], ["Ga", 0.3175, 0.6667, 0.6019], ["Ga", 0.3321, 0.1651, 0.5974], ["Ga", 0.4898, 0.5007, 0.5984], ["Ga", 0.6612, 0.8248, 0.5986], ["Ga", 0.4951, 0.9956, 0.5951], ["Ga", 0.657, 0.333, 0.5956], ["Ga", 0.8205, 0.6629, 0.6012], ["Ga", 0.8237, 0.1575, 0.5983], ["N", 0.1571, 0.6658, 0.5846], ["N", 0.3304, 0.9994, 0.5833], ["N", 0.1666, 0.1675, 0.584], ["N", 0.3205, 0.5005, 0.5867], ["N", 0.4916, 0.8259, 0.5854], ["N", 0.4912, 0.3342, 0.5836], ["N", 0.6583, 0.6615, 0.584], ["N", 0.8281, 0.9928, 0.5837], ["N", 0.6614, 0.1656, 0.5843], ["N", 0.8239, 0.4993, 0.5845], ["N", 0.9903, 0.826, 0.5852], ["N", 0.9885, 0.3305, 0.5852], ["Ga", 0.1658, 0.6665, 0.5433], ["Ga", 0.3326, 0.0, 0.5422], ["Ga", 0.1672, 0.1674, 0.5427], ["Ga", 0.3312, 0.5007, 0.5439], ["Ga", 0.4986, 0.8309, 0.5433], ["Ga", 0.4984, 0.3337, 0.5423], ["Ga", 0.6665, 0.6663, 0.543], ["Ga", 0.8326, 0.9987, 0.5427], ["Ga", 0.667, 0.1669, 0.5425], ["Ga", 0.8331, 0.5012, 0.5431], ["Ga", 0.9982, 0.8315, 0.5434], ["Ga", 0.9983, 0.3334, 0.5434], ["N", 0.0, 0.5, 0.5293], ["N", 0.1667, 0.8333, 0.5293], ["N", 0.0, 0.0, 0.5293], ["N", 0.1667, 0.3333, 0.5293], ["N", 0.3333, 0.6667, 0.5293], ["N", 0.3333, 0.1667, 0.5293], ["N", 0.5, 0.5, 0.5293], ["N", 0.6667, 0.8333, 0.5293], ["N", 0.5, 0.0, 0.5293], ["N", 0.6667, 0.3333, 0.5293], ["N", 0.8333, 0.6667, 0.5293], ["N", 0.8333, 0.1667, 0.5293], ["Ga", 0.0, 0.5, 0.4875], ["Ga", 0.1667, 0.8333, 0.4875], ["Ga", 0.0, 0.0, 0.4875], ["Ga", 0.1667, 0.3333, 0.4875], ["Ga", 0.3333, 0.6667, 0.4875], ["Ga", 0.3333, 0.1667, 0.4875], ["Ga", 0.5, 0.5, 0.4875], ["Ga", 0.6667, 0.8333, 0.4875], ["Ga", 0.5, 0.0, 0.4875], ["Ga", 0.6667, 0.3333, 0.4875], ["Ga", 0.8333, 0.6667, 0.4875], ["Ga", 0.8333, 0.1667, 0.4875], ["N", 0.1667, 0.6667, 0.4739], ["N", 0.3333, 1.0, 0.4739], ["N", 0.1667, 0.1667, 0.4739], ["N", 0.3333, 0.5, 0.4739], ["N", 0.5, 0.8333, 0.4739], ["N", 0.5, 0.3333, 0.4739], ["N", 0.6667, 0.6667, 0.4739], ["N", 0.8333, 1.0, 0.4739], ["N", 0.6667, 0.1667, 0.4739], ["N", 0.8333, 0.5, 0.4739], ["N", 0.0, 0.8333, 0.4739], ["N", 1.0, 0.3333, 0.4739], ["Ga", 0.1667, 0.6667, 0.4322], ["Ga", 0.3333, 1.0, 0.4322], ["Ga", 0.1667, 0.1667, 0.4322], ["Ga", 0.3333, 0.5, 0.4322], ["Ga", 0.5, 0.8333, 0.4322], ["Ga", 0.5, 0.3333, 0.4322], ["Ga", 0.6667, 0.6667, 0.4322], ["Ga", 0.8333, 1.0, 0.4322], ["Ga", 0.6667, 0.1667, 0.4322], ["Ga", 0.8333, 0.5, 0.4322], ["Ga", 0.0, 0.8333, 0.4322], ["Ga", 1.0, 0.3333, 0.4322], ["N", 0.0, 0.5, 0.4185], ["N", 0.1667, 0.8333, 0.4185], ["N", 0.0, 0.0, 0.4185], ["N", 0.1667, 0.3333, 0.4185], ["N", 0.3333, 0.6667, 0.4185], ["N", 0.3333, 0.1667, 0.4185], ["N", 0.5, 0.5, 0.4185], ["N", 0.6667, 0.8333, 0.4185], ["N", 0.5, 0.0, 0.4185], ["N", 0.6667, 0.3333, 0.4185], ["N", 0.8333, 0.6667, 0.4185], ["N", 0.8333, 0.1667, 0.4185], ["Ga", 0.0, 0.5, 0.3768], ["Ga", 0.1667, 0.8333, 0.3768], ["Ga", 0.0, 0.0, 0.3768], ["Ga", 0.1667, 0.3333, 0.3768], ["Ga", 0.3333, 0.6667, 0.3768], ["Ga", 0.3333, 0.1667, 0.3768], ["Ga", 0.5, 0.5, 0.3768], ["Ga", 0.6667, 0.8333, 0.3768], ["Ga", 0.5, 0.0, 0.3768], ["Ga", 0.6667, 0.3333, 0.3768], ["Ga", 0.8333, 0.6667, 0.3768], ["Ga", 0.8333, 0.1667, 0.3768], ["N", 0.1667, 0.6667, 0.3631], ["N", 0.3333, 1.0, 0.3631], ["N", 0.1667, 0.1667, 0.3631], ["N", 0.3333, 0.5, 0.3631], ["N", 0.5, 0.8333, 0.3631], ["N", 0.5, 0.3333, 0.3631], ["N", 0.6667, 0.6667, 0.3631], ["N", 0.8333, 1.0, 0.3631], ["N", 0.6667, 0.1667, 0.3631], ["N", 0.8333, 0.5, 0.3631], ["N", 0.0, 0.8333, 0.3631], ["N", 1.0, 0.3333, 0.3631], ["H", 0.3333, 1.0, 0.3414], ["H", 0.1667, 0.1667, 0.3414], ["H", 0.3333, 0.5, 0.3414], ["H", 0.5, 0.8333, 0.3414], ["H", 0.6667, 0.6667, 0.3414], ["H", 0.6667, 0.1667, 0.3414], ["H", 0.8333, 0.5, 0.3414], ["H", 0.0, 0.8333, 0.3414], ["H", 1.0, 0.3333, 0.3414], ["Ga", 0.0101, 0.5024, 0.0002], ["Ga", 0.1703, 0.8348, 0.0006], ["Ga", 0.007, 0.009, 0.0015], ["Ga", 0.1783, 0.3339, 0.9976], ["Ga", 0.3357, 0.664, 0.9997], ["Ga", 0.3477, 0.1689, 0.9984], ["Ga", 0.5181, 0.5072, 0.999], ["Ga", 0.6659, 0.8332, 0.0016], ["Ga", 0.5021, 0.9924, 0.0012], ["Ga", 0.6788, 0.3331, 0.0012], ["Ga", 0.8425, 0.6746, 0.0007], ["Ga", 0.8431, 0.1686, 0.9972], ["N", 0.1741, 0.6703, 0.0131], ["N", 0.3374, 0.0003, 0.0141], ["N", 0.1812, 0.1716, 0.0134], ["N", 0.3442, 0.5017, 0.0116], ["N", 0.4986, 0.8267, 0.0156], ["N", 0.5102, 0.3367, 0.0127], ["N", 0.6749, 0.6707, 0.0151], ["N", 0.8356, 0.0016, 0.0135], ["N", 0.6722, 0.1598, 0.0138], ["N", 0.8431, 0.5059, 0.0136], ["N", 0.0096, 0.8408, 0.0147], ["N", 0.0106, 0.3346, 0.0135], ["Ga", 0.1677, 0.6672, 0.0553], ["Ga", 0.3336, 0.0005, 0.0554], ["Ga", 0.1694, 0.1681, 0.0549], ["Ga", 0.3345, 0.4998, 0.0545], ["Ga", 0.4995, 0.8324, 0.0562], ["Ga", 0.5008, 0.3336, 0.0548], ["Ga", 0.6674, 0.667, 0.0558], ["Ga", 0.8332, 0.001, 0.0551], ["Ga", 0.6679, 0.165, 0.0551], ["Ga", 0.8347, 0.5013, 0.0552], ["Ga", 0.0011, 0.8344, 0.0557], ["Ga", 0.0012, 0.3327, 0.0547], ["N", 0.0, 0.5, 0.069], ["N", 0.1667, 0.8333, 0.069], ["N", 0.0, 0.0, 0.069], ["N", 0.1667, 0.3333, 0.069], ["N", 0.3333, 0.6667, 0.069], ["N", 0.3333, 0.1667, 0.069], ["N", 0.5, 0.5, 0.069], ["N", 0.6667, 0.8333, 0.069], ["N", 0.5, 0.0, 0.069], ["N", 0.6667, 0.3333, 0.069], ["N", 0.8333, 0.6667, 0.069], ["N", 0.8333, 0.1667, 0.069], ["Ga", 0.0, 0.5, 0.1108], ["Ga", 0.1667, 0.8333, 0.1108], ["Ga", 0.0, 0.0, 0.1108], ["Ga", 0.1667, 0.3333, 0.1108], ["Ga", 0.3333, 0.6667, 0.1108], ["Ga", 0.3333, 0.1667, 0.1108], ["Ga", 0.5, 0.5, 0.1108], ["Ga", 0.6667, 0.8333, 0.1108], ["Ga", 0.5, 0.0, 0.1108], ["Ga", 0.6667, 0.3333, 0.1108], ["Ga", 0.8333, 0.6667, 0.1108], ["Ga", 0.8333, 0.1667, 0.1108], ["N", 0.1667, 0.6667, 0.1244], ["N", 0.3333, 1.0, 0.1244], ["N", 0.1667, 0.1667, 0.1244], ["N", 0.3333, 0.5, 0.1244], ["N", 0.5, 0.8333, 0.1244], ["N", 0.5, 0.3333, 0.1244], ["N", 0.6667, 0.6667, 0.1244], ["N", 0.8333, 1.0, 0.1244], ["N", 0.6667, 0.1667, 0.1244], ["N", 0.8333, 0.5, 0.1244], ["N", 0.0, 0.8333, 0.1244], ["N", 1.0, 0.3333, 0.1244], ["Ga", 0.1667, 0.6667, 0.1661], ["Ga", 0.3333, 1.0, 0.1661], ["Ga", 0.1667, 0.1667, 0.1661], ["Ga", 0.3333, 0.5, 0.1661], ["Ga", 0.5, 0.8333, 0.1661], ["Ga", 0.5, 0.3333, 0.1661], ["Ga", 0.6667, 0.6667, 0.1661], ["Ga", 0.8333, 1.0, 0.1661], ["Ga", 0.6667, 0.1667, 0.1661], ["Ga", 0.8333, 0.5, 0.1661], ["Ga", 0.0, 0.8333, 0.1661], ["Ga", 1.0, 0.3333, 0.1661], ["N", 0.0, 0.5, 0.1798], ["N", 0.1667, 0.8333, 0.1798], ["N", 0.0, 0.0, 0.1798], ["N", 0.1667, 0.3333, 0.1798], ["N", 0.3333, 0.6667, 0.1798], ["N", 0.3333, 0.1667, 0.1798], ["N", 0.5, 0.5, 0.1798], ["N", 0.6667, 0.8333, 0.1798], ["N", 0.5, 0.0, 0.1798], ["N", 0.6667, 0.3333, 0.1798], ["N", 0.8333, 0.6667, 0.1798], ["N", 0.8333, 0.1667, 0.1798], ["Ga", 0.0, 0.5, 0.2215], ["Ga", 0.1667, 0.8333, 0.2215], ["Ga", 0.0, 0.0, 0.2215], ["Ga", 0.1667, 0.3333, 0.2215], ["Ga", 0.3333, 0.6667, 0.2215], ["Ga", 0.3333, 0.1667, 0.2215], ["Ga", 0.5, 0.5, 0.2215], ["Ga", 0.6667, 0.8333, 0.2215], ["Ga", 0.5, 0.0, 0.2215], ["Ga", 0.6667, 0.3333, 0.2215], ["Ga", 0.8333, 0.6667, 0.2215], ["Ga", 0.8333, 0.1667, 0.2215], ["N", 0.1667, 0.6667, 0.2352], ["N", 0.3333, 1.0, 0.2352], ["N", 0.1667, 0.1667, 0.2352], ["N", 0.3333, 0.5, 0.2352], ["N", 0.5, 0.8333, 0.2352], ["N", 0.5, 0.3333, 0.2352], ["N", 0.6667, 0.6667, 0.2352], ["N", 0.8333, 1.0, 0.2352], ["N", 0.6667, 0.1667, 0.2352], ["N", 0.8333, 0.5, 0.2352], ["N", 0.0, 0.8333, 0.2352], ["N", 1.0, 0.3333, 0.2352], ["H", 0.3333, 1.0, 0.2569], ["H", 0.1667, 0.1667, 0.2569], ["H", 0.3333, 0.5, 0.2569], ["H", 0.5, 0.8333, 0.2569], ["H", 0.6667, 0.6667, 0.2569], ["H", 0.6667, 0.1667, 0.2569], ["H", 0.8333, 0.5, 0.2569], ["H", 0.0, 0.8333, 0.2569], ["H", 1.0, 0.3333, 0.2569], ["Si", 0.4471, 0.5881, 0.7542], ["N", 0.3208, 0.9328, 0.9126], ["N", 0.5242, 0.8569, 0.9121], ["N", 0.8367, 0.643, 0.7242], ["N", 0.2568, 0.3979, 0.867], ["Si", 0.4262, 0.515, 0.8744], ["Si", 0.0108, 0.4282, 0.7567], ["N", 0.0341, 0.7319, 0.8207], ["N", 0.5785, 0.8372, 0.8271], ["N", 0.5788, 0.171, 0.6857], ["N", 0.2157, 0.9349, 0.7373], ["Si", 0.1797, 0.3892, 0.6661], ["N", 0.7482, 0.7022, 0.8205], ["Si", 0.6924, 0.3053, 0.8984], ["N", 0.1588, 0.861, 0.9575], ["N", 0.368, 0.6185, 0.7264], ["Si", 0.337, 0.9759, 0.9494], ["N", 0.2725, 0.6944, 0.6422], ["N", 0.285, 0.3931, 0.6909], ["Si", 0.6507, 0.0136, 0.753], ["N", 0.5841, 0.3566, 0.9151], ["N", 0.5148, 0.0273, 0.737], ["N", 0.6406, 0.6653, 0.7555], ["Si", 0.6002, 0.6941, 0.8379], ["Si", 0.1257, 0.5577, 0.9327], ["N", 0.6329, 0.3558, 0.7388], ["Si", 0.0082, 0.0084, 0.704], ["N", 0.9503, 0.1077, 0.6854], ["N", 0.5833, 0.5401, 0.9592], ["N", 0.7065, 0.3069, 0.9628], ["N", 0.3499, 0.8866, 0.7864], ["N", 0.6149, 0.7978, 0.9621], ["Si", 0.7322, 0.306, 0.8358], ["Si", 0.4866, 0.9803, 0.899], ["N", 0.4852, 0.4955, 0.6393], ["Si", 0.7875, 0.0025, 0.7026], ["Si", 0.9792, 0.1937, 0.746], ["Si", 0.5329, 0.4583, 0.9287], ["Si", 0.026, 0.1748, 0.9445], ["N", 0.8026, 0.09, 0.7335], ["Si", 0.9278, 0.2929, 0.81], ["Si", 0.1885, 0.8726, 0.7024], ["Si", 0.6514, 0.9544, 0.6506], ["N", 0.7461, 0.7759, 0.9134], ["N", 0.194, 0.3192, 0.9568], ["N", 0.0786, 0.6985, 0.6899], ["N", 0.0333, 0.0236, 0.6366], ["N", 0.9662, 0.5285, 0.6388], ["Si", 0.7925, 0.5053, 0.7477], ["Si", 0.8887, 0.7915, 0.8933], ["N", 0.3617, 0.1506, 0.7696], ["Si", 0.633, 0.3332, 0.7015], ["N", 0.0112, 0.4979, 0.9602], ["Si", 0.5305, 0.1578, 0.6511], ["Si", 0.8667, 0.3456, 0.9487], ["Si", 0.1694, 0.0147, 0.6514], ["N", 0.5029, 0.3566, 0.6876], ["N", 0.6346, 0.3307, 0.6377], ["N", 0.8045, 0.0958, 0.6374], ["Si", 0.9062, 0.7539, 0.8407], ["Si", 0.2188, 0.5626, 0.8027], ["N", 0.5027, 0.5034, 0.8426], ["N", 0.6002, 0.6272, 0.6933], ["N", 0.1268, 0.4882, 0.6827], ["N", 0.0671, 0.0969, 0.7364], ["Si", 0.5629, 0.2293, 0.9423], ["N", 0.7495, 0.9796, 0.8743], ["Si", 0.6623, 0.9963, 0.8449], ["Si", 0.3291, 0.8636, 0.6511], ["N", 0.8287, 0.5815, 0.7799], ["Si", 0.0084, 0.8834, 0.9503], ["Si", 0.4515, 0.4637, 0.7045], ["Si", 0.1475, 0.8138, 0.9171], ["Si", 0.1602, 0.0403, 0.7561], ["Si", 0.9666, 0.1261, 0.6493], ["N", 0.0991, 0.0011, 0.789], ["N", 0.4393, 0.9164, 0.9636], ["N", 0.9321, 0.8967, 0.863], ["Si", 0.4753, 0.8002, 0.9467], ["N", 0.9239, 0.2601, 0.7743], ["N", 0.0166, 0.0315, 0.9609], ["N", 0.7719, 0.385, 0.8676], ["N", 0.0866, 0.5625, 0.7812], ["N", 0.5919, 0.1421, 0.9133], ["N", 0.3471, 0.908, 0.687], ["Si", 0.6432, 0.8289, 0.8944], ["N", 0.5477, 0.2528, 0.8324], ["N", 0.0279, 0.1984, 0.8552], ["N", 0.0816, 0.6445, 0.907], ["N", 0.4142, 0.4802, 0.9118], ["N", 0.0192, 0.1501, 0.9067], ["N", 0.2847, 0.9958, 0.8299], ["N", 0.6387, 0.7997, 0.64], ["Si", 0.7266, 0.7078, 0.721], ["Si", 0.5143, 0.0093, 0.7008], ["Si", 0.2484, 0.0969, 0.8053], ["N", 0.7942, 0.4491, 0.6856], ["N", 0.3662, 0.1709, 0.6418], ["N", 0.3841, 0.6165, 0.7867], ["Si", 0.2247, 0.8216, 0.8153], ["N", 0.8569, 0.7432, 0.9628], ["N", 0.8919, 0.2045, 0.9564], ["Si", 0.9577, 0.579, 0.7999], ["N", 0.1426, 0.4363, 0.9124], ["Si", 0.3688, 0.9903, 0.7579], ["N", 0.5505, 0.6899, 0.873], ["N", 0.5182, 0.0096, 0.8617], ["Si", 0.8016, 0.4922, 0.6508], ["N", 0.4213, 0.4213, 0.7408], ["N", 0.9208, 0.4768, 0.7351], ["N", 0.202, 0.8923, 0.6373], ["N", 0.2941, 0.2523, 0.8217], ["N", 0.5964, 0.888, 0.7746], ["N", 0.1191, 0.3883, 0.8152], ["Si", 0.1081, 0.3051, 0.8876], ["N", 0.2825, 0.709, 0.8239], ["N", 0.507, 0.9934, 0.6383], ["N", 0.5513, 0.4352, 0.7904], ["Si", 0.9128, 0.5306, 0.8897], ["Si", 0.7039, 0.7191, 0.9492], ["Si", 0.4553, 0.7995, 0.7974], ["N", 0.8706, 0.4137, 0.8148], ["Si", 0.488, 0.3347, 0.7594], ["N", 0.8324, 0.8762, 0.7087], ["Si", 0.6305, 0.6485, 0.6556], ["N", 0.1027, 0.2923, 0.6383], ["N", 0.7713, 0.6272, 0.6418], ["N", 0.3085, 0.6278, 0.949], ["N", 0.0285, 0.866, 0.9147], ["N", 0.1309, 0.9808, 0.6872], ["Si", 0.2785, 0.4599, 0.9347], ["Si", 0.9262, 0.5783, 0.7063], ["Si", 0.4812, 0.3508, 0.6518], ["Si", 0.1104, 0.6059, 0.6617], ["Si", 0.1803, 0.3051, 0.8364], ["Si", 0.4757, 0.3658, 0.8224], ["N", 0.4035, 0.1474, 0.9585], ["N", 0.8536, 0.3954, 0.9144], ["N", 0.8812, 0.6558, 0.8741], ["N", 0.7631, 0.1648, 0.829], ["Si", 0.2245, 0.4846, 0.7134], ["N", 0.0972, 0.3671, 0.7362], ["Si", 0.4471, 0.0844, 0.8422], ["Si", 0.9315, 0.0493, 0.8742], ["Si", 0.6949, 0.6128, 0.787], ["N", 0.6308, 0.9576, 0.6871]]}, "definitions": "The barrier for holes is the channel's valence edge less the insulator's, and that for electrons is the insulator's conduction edge less the channel's. By our own rule, the glass's valence edge passes over one filled level for every 20 anions, which in oxides usually puts it 0.2 to 0.7 eV under the highest, and with nitrogen can put it further. Its conduction edge passes over up to as many empty levels that are spread over fewer than ten atoms.", "run_times": ["r²SCAN and HSE06 on the channel's crystal (4 atoms): 11 s on 16 vCPUs (Intel Xeon).", "melt, quench and vibrations of the glass with PET-MAD, 6 runs (133 atoms): 1,193 to 2,616 s each on 4 vCPUs (AMD EPYC, Intel Xeon).", "r²SCAN relaxation of the glass in the DFT code, 4 runs (133 atoms): 79 to 290 s each on 16 vCPUs (AMD EPYC, Intel Xeon).", "levels of the glass in the DFT code, once with HSE06 and twice with dielectric-dependent PBE0, 4 runs (133 atoms): 159 to 554 s each on 16 vCPUs (AMD EPYC).", "r²SCAN relaxation of the glass in the DFT code, with no result, 2 runs: 426 to 489 s each on 16 vCPUs (AMD EPYC, Intel Xeon).", "melt and quench of the insulator on the channel with PET-MAD, 10 runs (314 atoms): 800 to 1,929 s each on 16 vCPUs (AMD EPYC, Intel Xeon).", "r²SCAN relaxation of the stack in the DFT code, 10 runs (404 atoms): 319 to 2,938 s each on 16 vCPUs (AMD EPYC, Intel Xeon)."]}